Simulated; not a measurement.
{"formula": "Mg2Ni2Al3", "space_group": "C2/m", "property": "Bader charges", "method": {"name": "r²SCAN, with Bader's analysis of the density", "program": "our DFT code", "known_error": "In our tests on over 100 crystals, our DFT code's and VASP's mean charges of an element differed by 0.01 e in the median, and by about 0.3 e at most, in perchlorates, where our DFT code's match a calculation with all the electrons."}, "notes": ["Sites are numbered by element in the order of the structure's list, and are given only where an element's atoms differ by 0.05 e or more.", "A Bader charge is not an oxidation state: in a salt it's usually smaller, and in an alloy it also counts how the atoms share the space.", "Our own script averages the atoms' charges, and gives any maximum of the density on a bond between two like atoms of a non-metal or metalloid to those atoms.", "Electrons between the atoms, as in an electride, count as an atom's unless the density has a maximum there."], "structure": {"cell": {"a": 9.216, "b": 3.909, "c": 6.552, "beta": 113.85}, "sites": [["Mg", "4i", 0.3495, 0, 0.2074], ["Ni", "4i", 0.3725, 0, 0.7992], ["Al", "2a", 0, 0, 0], ["Al", "4i", 0.1398, 0, 0.4463]], "relaxed_in": "r²SCAN", "starting_structure": "a calculated one from the Alexandria database"}, "values": {"mean_charges_e": {"Mg": 1.57, "Ni": -3.14, "Al": 1.05}, "charges_of_unlike_sites_e": {"Al1": 1.35, "Al2": 0.9}, "mean_basin_volumes_Å3": {"Mg": 6.3, "Ni": 29.0, "Al": 12.4}}, "ground_state": {"method": "r²SCAN", "program": "our DFT code", "energy_above_hull_meV_per_atom": 67, "magnetic_order": "none"}, "run_times": {"this_property": ["Our DFT code, r²SCAN single point with Bader charges (7 atoms, 864 k-points): 12 s on 16 vCPUs (AMD EPYC)."]}}